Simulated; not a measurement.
{"formula": "Sc2FePt9", "space_group": "P4/mmm", "property": "plasma frequency and Fermi velocity", "method": {"name": "r²SCAN", "program": "The DFT code and BoltzTraP2 26.3.1", "known_error": "In our tests on 28 metals, its plasma frequencies missed the measured ones by 13% in the median and were mostly too high, most of all in the magnets Fe and FeSn, at 1.7 and 2.6 times the measured."}, "notes": ["BoltzTraP2 interpolated the bands from 702 irreducible k-points. The sums over the Fermi surface are at 300 K, without spin–orbit coupling. The plasma frequency is Drude's, unscreened. All electrons are taken to have one mean free path λ, which isn't calculated. Correlations that make electrons heavier are left out.", "These are the figures of the magnetic order that is given, and can change much with that order.", "The remaining notes are on the crystal's structure and ground state.", "r²SCAN puts the magnetic metals Cr, Fe and Co too low in energy beside many of their compounds, so one that has been made can seem unstable, most of all where that element is among its competing phases.", "r²SCAN can give a metal moments that are too large, or that the real one lacks, and can choose the wrong order."], "structure": {"cell": {"a": 3.952, "c": 11.832}, "sites": [["Sc", "2g", 0, 0, 0.3311], ["Fe", "1a", 0, 0, 0], ["Pt", "1c", 0.5, 0.5, 0], ["Pt", "2e", 0, 0.5, 0.5], ["Pt", "2h", 0.5, 0.5, 0.3304], ["Pt", "4i", 0, 0.5, 0.1601]], "relaxed_in": "r²SCAN", "starting_structure": "a calculated one from the Alexandria database"}, "values": {"plasma_frequency_eV": 4.11, "rms_fermi_velocity_1e5_m_per_s": 4.0, "resistivity_times_mean_free_path_1e-16_ohm_m2": 12.9, "lowest_plasma_frequency_eV": 3.52, "highest_plasma_frequency_eV": 4.38, "resistivity_times_mean_free_path_along_best_axis_1e-16_ohm_m2": 11.4, "resistivity_times_mean_free_path_along_worst_axis_1e-16_ohm_m2": 17.2, "spin_polarisation_of_current_percent": 17}, "ground_state": {"method": "r²SCAN", "program": "dft", "energy_above_hull_meV_per_atom": 4, "magnetic_order": "ferromagnetic"}, "notes_on_the_results": {"notes": ["The plasma frequency is 4.38 eV in the ab plane and 3.52 along c, with a root mean square of 4.11.", "The resistivity times λ is 11.4 × 10⁻¹⁶ Ω m² in the ab plane and 17.2 along c, with a harmonic mean of 12.9.", "The mean plasma frequency is 3.14 eV for the majority spin and 2.65 eV for the minority spin, which add in squares. In these sums the two spins have 0.33 and 0.29 states per eV and atom, with root-mean-square velocities of 4.19 and 3.77 × 10⁵ m/s. With one relaxation time, the current's spin polarisation is 17%, in favour of the majority spin."]}, "run_times": {"this_property": ["r²SCAN single point with band energies, 8 runs (12 atoms, 486 k-points, spin-polarised): from 16 s (bands at 56 k-points) to 55 s (bands at 320 k-points) on 16 vCPUs (AMD EPYC), summing to 4.9 min.", "BoltzTraP2, band interpolation and Boltzmann transport, 4 runs (12 atoms, 21 bands): from 6 s (56 irreducible k-points) to 12 s (702 irreducible k-points) on 4 vCPUs (Intel Xeon), summing to 35 s.", "Together these used 81 vCPU-minutes."]}}